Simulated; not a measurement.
{"material": "amorphous Si₅₄Y₄₀B₆ oxynitride with 35% N", "nominal_atomic_percent": {"B": 2.39, "N": 21.04, "O": 39.07, "Si": 21.54, "Y": 15.96}, "how_its_cells_were_made": "The learned potential PET-MAD-S 1.6 cooled 6 melts of about 101 atoms (starting temperature 4000 to 4500 K) at 110 to 120 K/ps, with its pressure corrected to DFT's, to 45% of their starting temperature, and then to 300 K in a few ps. VASP, in r²SCAN+rVV10 without spin, then relaxed each glass's atoms and volume at 0 K. Springs kept the hot anions from pairing. So fast a quench leaves more disorder than a real glass has, and the composition may really crystallise or unmix.", "caution": "Some of these results are doubtful; see the notes after them.", "cell": "Number 2 of 6. One cell's values scatter about the glass's.", "atoms_in_the_cell": {"B": 2, "N": 22, "O": 40, "Si": 23, "Y": 16}, "structure": {"method": "A learned potential's quench, last relaxed in r²SCAN+rVV10 by our DFT code.", "cubic_cell_side_angstrom": 11.072, "positions_angstrom": {"B": [[9.18, 0.9, 2.23], [3.32, 6.11, 4.72]], "N": [[7.24, 0.58, 5.87], [5.68, 0.01, 7.64], [2.42, 1.55, 0.27], [3.75, 3.52, 9.59], [0.3, 1.94, 3.61], [4.93, 10.87, 1.52], [8.35, 0.74, 8.66], [9.69, 8.01, 0.68], [9.72, 1.76, 1.35], [8.82, 0.4, 3.42], [0.48, 11.05, 8.35], [6.6, 2.69, 7.79], [2.43, 5.92, 8.23], [9.36, 1.99, 5.42], [2.75, 1.51, 8.51], [4.91, 0.98, 10.1], [2.55, 10.83, 6.28], [7.16, 2.73, 3.75], [8.06, 5.16, 8.63], [2.31, 7.13, 4.59], [5.26, 5.21, 8.16], [3.44, 4.97, 3.92]], "O": [[5.93, 7.25, 3.7], [4.03, 1.7, 5.07], [9.24, 10.62, 10.96], [6.31, 4.45, 10.51], [5.54, 2.47, 1.32], [0.39, 5.0, 4.72], [2.94, 10.41, 3.68], [9.03, 6.8, 6.8], [0.61, 10.02, 0.34], [10.82, 6.11, 8.8], [10.13, 8.99, 9.31], [5.0, 10.25, 5.05], [1.06, 2.09, 6.69], [10.02, 4.28, 7.06], [10.74, 10.55, 4.99], [6.3, 4.93, 2.46], [11.03, 2.79, 9.39], [9.71, 4.1, 2.64], [7.26, 1.05, 0.26], [3.8, 8.32, 1.53], [0.81, 3.4, 1.37], [0.91, 6.24, 2.45], [0.09, 8.77, 6.87], [3.33, 4.13, 1.15], [1.34, 6.3, 10.79], [2.84, 2.31, 2.87], [1.46, 8.34, 9.0], [4.22, 6.32, 5.94], [7.33, 6.94, 10.64], [7.1, 4.71, 6.19], [7.02, 8.93, 6.1], [3.18, 4.01, 6.67], [8.18, 6.58, 2.02], [4.26, 9.39, 9.43], [6.86, 8.7, 1.35], [10.83, 7.67, 4.36], [4.37, 6.16, 10.71], [8.77, 4.74, 0.13], [6.7, 10.04, 9.91], [8.01, 6.16, 4.41]], "Si": [[0.83, 6.44, 4.07], [4.78, 4.81, 9.88], [1.32, 6.73, 9.2], [3.73, 5.48, 7.29], [3.57, 0.13, 5.0], [6.22, 10.35, 6.16], [6.79, 4.35, 7.73], [9.55, 5.65, 7.84], [8.07, 7.73, 0.89], [0.33, 9.36, 8.36], [7.11, 1.13, 7.58], [10.69, 2.82, 2.36], [7.9, 1.52, 4.59], [7.03, 6.19, 3.11], [10.28, 9.31, 10.91], [10.32, 0.94, 4.45], [5.61, 1.01, 0.63], [2.41, 2.85, 1.41], [1.73, 0.71, 7.44], [5.25, 10.62, 9.23], [7.65, 5.35, 10.24], [7.92, 0.08, 10.15], [3.46, 1.89, 9.99]], "Y": [[2.77, 10.51, 1.42], [4.45, 2.31, 7.27], [5.29, 9.24, 2.91], [3.0, 6.15, 1.67], [10.57, 5.84, 0.9], [1.65, 3.73, 8.43], [1.93, 3.3, 4.72], [0.21, 1.1, 10.62], [6.48, 6.74, 5.92], [4.92, 3.28, 3.28], [10.03, 2.0, 7.61], [7.63, 3.27, 1.5], [1.46, 9.17, 5.14], [5.23, 8.15, 10.86], [9.4, 8.59, 5.65], [9.16, 4.31, 4.93]]}}, "density": {"method": "The volume that VASP's r²SCAN+rVV10 gave after the learned potential's quench.", "known_error": "It was 4% from the measured density (root mean square) in 45 oxide glasses and dense films.", "g_per_cm3": 3.72}, "thermal_conductivity": {"method": "Calculated by the harmonic theory of Allen and Feldman, in r²SCAN+rVV10 without spin, by our plane-wave PAW DFT code. That relaxed the cell's atoms again at its volume, to 0.003 eV/Å, and found its force constants by perturbation theory, at 500 eV and Γ. They were interpolated to 4×4×4 wavevectors, with the long-ranged forces of the Born charges. A mode's diffusivity sums its couplings to the others by the heat flux, and we gave that sum's delta function a Gaussian's standard deviation of 1.4 meV, which is four spacings of the lower half of the modes. The modes have Bose–Einstein statistics, and the structure is frozen at every temperature. Anharmonicity, the long free paths of sound waves, any electrons' heat and a film's interfaces are left out.", "known_error": "It usually reads low, and it failed its check on films. For about 55 bulk oxide glasses at room temperature, it gave a median 0.8 of the measured value, and 0.65 to 1.1 for eight in ten. About a quarter of those were measured as diffusivities, which we multiplied by our own heat capacities. For 19 oxide and nitride films the median was 0.8 too, but that range was 0.5 to 1.6, and it predicted the changes between one laboratory's films no better than assuming none. In–Zn and In–Ga–Zn oxides read 0.45 to 0.75, and no oxide of Hf or Zr could be checked. Other temperatures are nearly unchecked, and the cold values can be much lower still, as Si₃N₄'s was at 100 K.", "at_300_k_w_per_m_k": 0.755, "along_x_y_and_z_at_300_k_w_per_m_k": [0.773, 0.729, 0.763], "by_temperature_w_per_m_k": {"100 K": 0.385, "150 K": 0.527, "200 K": 0.628, "250 K": 0.701, "300 K": 0.755, "400 K": 0.828, "500 K": 0.872, "600 K": 0.9}}, "dielectric_response": {"method": "Perturbation theory in r²SCAN+rVV10 by our DFT code, on a shifted 2×2×2 mesh, with the ions' part from the harmonic modes at Γ. One soft mode can dominate that part in a cell.", "known_error": "These weren't themselves checked against measurements. In 356 oxide cells both constants were a median 2% above those of a method in VASP, whose static constant erred by about 25% against measured oxides. That one was 1.6 to 1.8 times too high for five of nine films with much La or Zr, and only 0.4 to 0.6 of the four highest measured constants, those of Nb₂O₅, SrTa₂O₆, LaLuO₃ and a bismuth borate.", "electronic_dielectric_constant": 3.5, "static_dielectric_constant": 11.6, "mean_born_charges_e": {"B": 1.83, "N": -2.39, "O": -2.06, "Si": 3.17, "Y": 3.65}}, "notes_on_the_results": {"caution": ["In this cell, as last relaxed in r²SCAN+rVV10 by our DFT code, boron has only two neighbours within 2 Å at 1 of 2 sites. The learned potential's fast quench often leaves such atoms, which a real glass needn't have. In r²SCAN+rVV10, cells with them typically have a harmonic mode at 1,800 to 2,100 cm⁻¹, which cells without them lack."]}, "run_times": ["r²SCAN+rVV10 relaxation, perturbation theory with a field and Allen–Feldman sums in our DFT code (103 atoms): 497 s on 16 vCPUs (AMD EPYC)."]}